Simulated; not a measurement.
{"fragment": "CH3OH", "formula": "CH4O", "face": "Al₃Ti(110)", "about": "Part of a network of reactions for the thermal atomic layer deposition of Al3Ti on itself. The slab was cut from the crystal at rev-vdW-DF2's lattice (a = 3.833, c = 8.610 Å), and is 8.1 Å thick, with its lowest 57% of atoms held and Al outermost. In rev-vdW-DF2 it had the lowest surface energy of 23 endings of 9 low-index faces that aren't polar, each in its smallest cell, at chemical potentials midway between those of the film's equilibria with its two neighbouring solids. In rev-vdW-DF2's tests of this slab with Cl, CO and an adatom, a finer k-mesh than the energies' moved an energy of adsorption by up to 0.03 eV (1.9%), a wider cell (where the site was the same) by 0.007 eV (0.5%), and more held layers by 0.07 eV (4.5%), where the percentages are of those energies' mean size.", "method": "Plane-wave PAW DFT. rev-vdW-DF2 made the structures and vibrations, from starts that learned potentials proposed, and r²SCAN+rVV10, optB88-vdW and RPBE are single points on those structures. optB88-vdW is close kin to rev-vdW-DF2, so their agreement shows little, and RPBE has no dispersion, so it binds large fragments too weakly. A star marks what is adsorbed. Each fragment is alone in its cell on a clean face, where a film that grows is crowded and rough. Energies are electronic, with no zero-point energy unless they say so. The slab is Al66Ti18, with its lowest 48 atoms held, in a cell of 1.40 nm² by 25 Å, with a dipole correction. Its k-mesh is 2×2 shifted for structures and 3×3 shifted for energies, which are extrapolated from a Gaussian smearing of 0.2 eV. Each energy had a search for lower electronic states. rev-vdW-DF2's also tested for a magnet, and the other methods have spin only where it found one. Free molecules and solids were relaxed in rev-vdW-DF2 too, in cells and meshes of their own, and each method has one cutoff for them and the slab. Atoms count as bonded within 1.22 times the sum of their covalent radii plus 0.1 Å, and hollows of different stacking aren't told apart. Wavenumbers are with the slab held still, so by the reduced mass the stretch of a bond to one of its atoms is too low, by up to about half where that atom is much the lighter.", "search": "The learned potential PET-MAD relaxed 40 starts, which were made by docking it at random sites. It then tried 16 changes to the lowest. Another learned potential relaxed 96 more starts. DFT relaxed 4 of the proposed structures.", "known_errors": ["Against 9 binding energies of H, O and small molecules on Ru, Rh and Ir, derived from measurements, the mean absolute error was 0.33 eV (29% of the mean size) in rev-vdW-DF2, 0.49 (43%) in r²SCAN+rVV10, 0.33 (29%) in optB88-vdW and 0.29 (25%) in RPBE. In rev-vdW-DF2, all of them were too strong. RPBE's error is mostly that of NH₃ and two alkanes, which it binds too weakly or not at all. In rev-vdW-DF2, 7 differences between them of over 0.2 eV (0.61 on average) were 25% off, and 100% had the right sign. So rev-vdW-DF2 missed our pass mark (0.2 eV and 25%, with differences under 50% off and 85% right in sign). Trends between faces are barely tested. No measured case had a halogen, a precursor or a large ligand, or was on Mo or a compound.", "A random 75 early fragments were searched again, about three times as hard and from another seed. In rev-vdW-DF2 that found a state over 0.1 eV lower (3% of a mean formation energy) in 6 of them, by at most 0.8 eV. The larger ones among them had had about 50 to 65 starts on PET-MAD, where later ones have 112."], "adsorption_energy_eV": {"reaction": "CH3OH(g) → CH3OH*", "rev-vdW-DF2": -0.69, "r²SCAN+rVV10": -0.77, "optB88-vdW": -0.71, "RPBE": -0.25, "range": "0.52 eV, 86% of their mean size (0.08 eV without RPBE)", "signs": "agree"}, "formation_energy_eV": {"reaction": "CH4(g) + H2O(g) → CH3OH* + H2(g)", "rev-vdW-DF2": 0.48, "r²SCAN+rVV10": 0.51, "optB88-vdW": 0.44, "RPBE": 1.04, "range": "0.60 eV, 97% of their mean size (0.07 eV without RPBE)", "signs": "agree"}, "desorption": {"about": "Whole, by detailed balance with an ideal gas, assuming that every collision sticks with no barrier, on 15 sites a nm². It may react sooner. The adsorbate's atoms vibrate harmonically on a rigid slab, with imaginary modes and those under 50 cm⁻¹ raised to that, which understates the entropy of what is loosely bound.", "°C": [200, 300, 400], "rev-vdW-DF2_zero_point_change_on_adsorbing_eV": 0.04, "free_energy_of_adsorption_at_10_Pa_eV": {"rev-vdW-DF2": [0.48, 0.71, 0.94], "r²SCAN+rVV10": [0.4, 0.63, 0.86], "optB88-vdW": [0.46, 0.69, 0.92]}, "log10_rate_constant_per_s": {"rev-vdW-DF2": [9.3, 10.4, 11.1], "r²SCAN+rVV10": [8.4, 9.7, 10.5], "optB88-vdW": [9.1, 10.2, 11.0], "range": [0.9, 0.7, 0.6]}, "unbound_at_this_structure_or_too_weakly_bound_for_a_rate_in": ["RPBE"]}, "in_rev-vdW-DF2": {"bonded": "O to 1 Al", "bonds_to_the_slab_Å": {"O5–Al(s)": [2.05]}, "own_bonds_Å": {"C1–H2": 1.09, "C1–H3": 1.1, "C1–H4": 1.1, "C1–O5": 1.46, "O5–H6": 0.99}, "bader_charge_e": -0.13, "bader_charges_e": {"C1": 0.42, "H2": 0.04, "H3": 0.04, "H4": 0.03, "O5": -1.21, "H6": 0.55}, "work_function_eV": {"clean": 4.3, "with_it": 3.76}, "largest_move_of_a_slab_atom_Å": 0.1, "wavenumbers_cm-1": "45 82 84 145 172 259 532 925 1047 1126 1291 1405 1433 1443 2946 3031 3063 3397", "structure_Å": "C1 0.00 0.00 2.94; H2 0.58 -0.92 3.01; H3 -0.40 0.27 3.92; H4 0.62 0.81 2.53; O5 -1.11 -0.29 2.04; H6 -1.67 0.51 1.92; Al(s) -0.94 -0.91 0.10"}, "run_times": ["a search for a fragment's poses with the learned potential PET-MAD (90 atoms): 180 s on 16 vCPUs (Intel Xeon).", "relaxations with a learned potential, and not DFT (90 atoms): 15 s on one shared H100.", "rev-vdW-DF2 relaxation of a slab, 5 runs (84 to 90 atoms): 22 to 157 s each on 16 vCPUs (AMD EPYC, Intel Xeon).", "rev-vdW-DF2 single point on a slab, with a search for lower electronic states, 3 runs (84 to 90 atoms): 16 to 228 s each on 16 vCPUs (AMD EPYC).", "r²SCAN+rVV10 single point on a slab, with a search for lower electronic states, 2 runs (84 to 90 atoms): 87 to 114 s each on 16 vCPUs (AMD EPYC).", "optB88-vdW single point on a slab, with a search for lower electronic states, 2 runs (84 to 90 atoms): 23 to 50 s each on 16 vCPUs (AMD EPYC, Intel Xeon).", "RPBE single point on a slab, with a search for lower electronic states, 2 runs (84 to 90 atoms): 21 to 34 s each on 16 vCPUs (AMD EPYC).", "rev-vdW-DF2 force constants of an adsorbate by finite differences in the DFT code (90 atoms): 442 s on 16 vCPUs (AMD EPYC)."]}